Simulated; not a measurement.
{"defect": "a vacancy of O", "place": "4.6 Å from the electrode's outer plane at interface 2, in the monoclinic HfO₂", "stack": "monoclinic HfO₂(001) between TaN(001) electrodes", "series": ["A vacancy of O (3-fold in the interior), in a stack of monoclinic HfO₂(001) between TaN(001) electrodes, by its depth"], "model": "The clean cell has 310 atoms and an area of 132 Å², with sides of 11.5 and 11.6 Å. It repeats the electrode and the oxide with no vacuum, so it's a shorted capacitor with two interfaces, whose outer planes of metal are 19.0 Å apart. The electrode is 5 atomic planes of stoichiometric rock-salt TaN(001). It's strained by +3.4% and +2.0% in the plane, to fit the oxide, which has r²SCAN's lattice. The oxide has its exact formula, with no further oxygen for the electrode. From interface 1 to 2, its planes of 10 cations have 12, 18, 20, 20, 20, 19 and 11 O atoms before, between and after them. The electrode has drawn O outwards, so that the oxide's outer layers are rebuilt and have O vacancies of their own. The learned potential PET-MAD annealed its faces from 2200 K, with springs that kept the electrode whole and the layers from mixing. r²SCAN took the lowest of 2 such stacks, tried 28 local disturbances on it (none of the last round lowered it by over 0.06 eV), and relaxed its atoms and period. It is one model, and a real interface has many structures. ", "method": "Plane-wave PAW DFT, with waves that fade out about a cutoff of 510 eV and end at 561, a shifted 2×2×1 k-mesh and 0.2 eV of Gaussian smearing, extrapolated to none. The meta-GGA r²SCAN and the screened hybrid HSE06 each relaxed all the atoms, and the meta-GGA LAK is a single point on r²SCAN's structures. Each functional's last run had a search for lower electronic states, and a free spin unless a note says otherwise. A hybrid gives the oxide the widest gap of these, and is the least suited to the metal. The learned potential PET-MAD relaxed 9 starts at this site. r²SCAN relaxed 2 of the resulting forms and the unrelaxed site, and then the lowest with its ions moved as for a higher and a lower charge. HSE06 began from r²SCAN's lowest, from any near rival of another charge, from the unrelaxed site, and with those moves if a level lay near the Fermi level. Before r²SCAN's lowest form was chosen, another learned potential relaxed 64 distortions of the best so far, which gave no new form to try. The lattice is the clean stack's. Every formation energy includes r²SCAN's step to a 4×4×1 mesh, which is +0.00 eV. The oxide's band edges are its bulk's in the same functional, lined up by the potential at its inner atoms. The cell is neutral, so any charge on the defect comes from the electrodes, whose Fermi level sets it. Every value is for this cell's 7.5 × 10¹³ defects per cm², with no correction to a lone defect. Inside the oxide that density favours smaller charges, lowers a positive defect's levels and raises a negative one's. No value has vibrations or temperature.", "known_errors": "Against 10 measured barriers for electrons, in stacks with stoichiometric interfaces, HSE06 was 1.34 eV off on average (42% of their size), mostly too low. That failed our check, as it did no better between like cases than predicting no change. Against 8 measured barriers for electrons, in stacks with oxidised interfaces, HSE06 was 0.80 eV off on average (25% of their size), mostly too low. That failed our check, as it did no better between like cases than predicting no change. A defect's shift of the barrier had the measured sign in 9 of 9 cases in HSE06, as a median over sites, though 7 of those medians were under 0.1 eV. No formation energy or size of a shift was checked. Where this model's barriers differ from a real gate's, a defect inside the oxide can take another charge there, and its energy differs by about its charge times that. In r²SCAN, doubling the cell's area (at one k-point) lowered the formation energies of charged defects inside the oxide by 0.07 to 0.21 eV in HfO₂ (four cases, averaging 3.5% of their mean size) and by 0.4 to 0.5 eV in SiO₂ (three, 23%). It moved two in amorphous Al₂O₃ by −0.1 and +0.7 eV, the second of which had rebuilt the small cell's glass, and two at an interface by up to 0.06 eV. A harder search, from other random starts, agreed within 0.02 eV in 22 of 23 sampled cases, and lowered one O vacancy in a glass by 1.4 eV (23%). Both used only PET-MAD. Further starts from another learned potential lowered 5 of 50 cases by over 0.1 eV, by a median of 0.4 eV (19%) and up to 4.8, and the method says whether this case had those. No search annealed, so a lower form can still be missed, above all in a glass.", "notes": ["The clean oxide has filled states of its own in its gap, 0.5 eV under the Fermi level in r²SCAN.", "In HSE06, LAK and r²SCAN the program warned that some Bader basins are unstable, as they can be in a metal, so those atoms' charges are less sure."], "conventions": "A formation energy exchanges atoms with O₂ molecules. Edges and peaks count from the Fermi level, and the near atoms' places from the defect, with z rising through the oxide from interface 1 to 2. The barrier runs from the Fermi level to the oxide's conduction edge, and HSE06's is for its own relaxed stack. The bands' shift fades towards a far electrode because the two are shorted. A peak is one in the density of Kohn–Sham states on the oxide's atoms near the defect, between −5 and +2.8 eV, and isn't a charge transition level. An orbital of both spins that lay wholly on those atoms would count as two states. The defect's charge state counts from the clean site, and is inferred from the count of electrons, the spin and the electrode's gain of Bader electrons, where those agree. Other charge states are given if they were found within 0.7 eV in r²SCAN, or 0.35 in HSE06. The electrode's gain is a tenth to four fifths of the charge, since the oxide's polarisation offsets part of it, and its outer layer can take part. The energy of moving this site's O atom elsewhere is the vacancy's formation energy plus that of the O in its new place, in a separate cell with r²SCAN's structure, so the two don't interact. A negative scavenging energy means that the electrode's interior would take it. An O that is added at the interface often takes another's site and pushes that one along it or into the oxide, so its energy depends on this model's structure.", "the_site_in_the_clean_stack_in_r²SCAN": [{"atom": "O275", "bonds_angstrom": ["Hf 2.07", "Hf 2.09", "Hf 2.30"], "bader_charge": -1.37}], "formation_energy_eV": {"HSE06": 6.73, "LAK": 7.01, "r²SCAN": 7.03}, "inferred_charge_state": {"HSE06": "0", "LAK": "0", "r²SCAN": "0"}, "scavenging_energies_eV": {"between the electrode's inner atoms": {"HSE06": 4.67, "LAK": 4.88, "r²SCAN": 4.73}, "in a vacancy of N that the electrode already has": {"HSE06": 4.26, "LAK": 4.83, "r²SCAN": 4.32}}, "moving_its_O_to_the_nearer_interface_eV": {"HSE06": 1.06, "LAK": 1.19, "r²SCAN": 1.06}, "electron_barrier_of_the_clean_interface_eV": {"HSE06": 0.7, "LAK": 0.48, "r²SCAN": 0.44}, "agreement_of_the_functionals": {"formation_energy": "the same sign in all, with a spread of 0.30 eV, or 4% of its mean size"}, "relaxed_structure": {"HSE06": {"bonds_angstrom": {"Hf269": {"O259": 2.02, "O254": 2.03, "O278": 2.08, "O284": 2.17, "O249": 2.29}, "Hf261": {"O276": 2.08, "O260": 2.09, "O251": 2.1, "O245": 2.13, "O281": 2.24, "O247": 2.48}, "Hf295": {"O310": 2.05, "O305": 2.09, "O289": 2.15, "O281": 2.17, "N16": 2.23}}, "distances_across_the_vacancy_angstrom": {"Hf261–Hf295": {"now": 3.55, "clean": 3.51}, "Hf269–Hf261": {"now": 3.71, "clean": 3.69}, "Hf269–Hf295": {"now": 4.03, "clean": 3.95}}, "largest_move_of_a_host_atom_angstrom": {"within 5 Å": 0.1, "beyond": 0.04}, "near_atoms_angstrom": {"Hf261": [-1.7, -0.55, -1.06], "Hf269": [1.92, 0.21, -0.84], "Hf295": [-0.72, 0.52, 2.18], "O281": [-2.21, 0.83, 0.62], "O284": [2.23, -1.59, 0.33], "O259": [1.44, 2.07, -1.47], "O245": [-0.62, -0.25, -2.87], "O305": [-0.23, -1.48, 2.55], "O289": [1.36, 0.91, 2.49], "O260": [-0.87, -2.37, -1.64], "O254": [1.9, -1.25, -2.25], "Hf300": [0.98, -2.74, 1.55], "O276": [-2.97, -1.72, 0.09], "O251": [-2.62, 1.09, -2.01], "O290": [-0.8, -3.43, 0.98], "O278": [3.62, 0.67, 0.27], "O310": [-1.13, 2.47, 2.66], "O249": [3.46, 0.79, -2.44], "N16": [-0.76, 0.37, 4.4], "O247": [-3.48, -1.48, -2.52]}}, "r²SCAN": {"bonds_angstrom": {"Hf269": {"O259": 2.02, "O254": 2.03, "O278": 2.09, "O284": 2.16, "O249": 2.3}, "Hf261": {"O276": 2.08, "O260": 2.09, "O251": 2.11, "O245": 2.13, "O281": 2.23, "O247": 2.47}, "Hf295": {"O310": 2.05, "O305": 2.1, "O289": 2.16, "O281": 2.17, "N16": 2.23}}, "distances_across_the_vacancy_angstrom": {"Hf261–Hf295": {"now": 3.53, "clean": 3.5}, "Hf269–Hf261": {"now": 3.69, "clean": 3.69}, "Hf269–Hf295": {"now": 4.0, "clean": 3.94}}, "largest_move_of_a_host_atom_angstrom": {"within 5 Å": 0.1, "beyond": 0.04}}}, "electrons": {"HSE06": {"oxide_edges_nearest_the_defect_in_the_clean_stack_eV": {"valence": -4.93, "conduction": 0.75}, "those_edges_as_the_layer_of_defects_shifts_them_eV": {"valence": -4.94, "conduction": 0.75}, "peaks_that_it_adds_in_that_gap": [{"eV": -1.71, "state": "filled", "states_on_the_near_atoms": 1.7, "mostly_on": ["Hf261", "Hf269", "Hf295"]}], "bader_electrons_gained_by_the_electrode": -0.01, "bader_charges": {"Hf269": 2.25, "Hf261": 2.17, "Hf295": 2.39}, "their_changes_from_the_clean_stack": {"Hf269": -0.51, "Hf261": -0.59, "Hf295": -0.18}, "spin_on_the_near_atoms_muB": 0.0, "shift_of_the_oxide's_bands_eV_by_distance_from_that_interface": {"4 Å": 0.0, "8 Å": 0.0, "10 Å": 0.0, "13 Å": 0.0, "15 Å": 0.0}}, "LAK": {"oxide_edges_nearest_the_defect_in_the_clean_stack_eV": {"valence": -4.29, "conduction": 0.52}, "those_edges_as_the_layer_of_defects_shifts_them_eV": {"valence": -4.29, "conduction": 0.52}, "peaks_that_it_adds_in_that_gap": [{"eV": -1.55, "state": "filled", "states_on_the_near_atoms": 1.7, "mostly_on": ["Hf261", "Hf269", "Hf295"]}], "bader_electrons_gained_by_the_electrode": 0.0, "bader_charges": {"Hf269": 2.24, "Hf261": 2.15, "Hf295": 2.4}, "their_changes_from_the_clean_stack": {"Hf269": -0.52, "Hf261": -0.62, "Hf295": -0.17}, "spin_on_the_near_atoms_muB": 0.0, "shift_of_the_oxide's_bands_eV_by_distance_from_that_interface": {"4 Å": 0.0, "8 Å": 0.0, "10 Å": 0.0, "13 Å": 0.0, "15 Å": 0.0}}, "r²SCAN": {"oxide_edges_nearest_the_defect_in_the_clean_stack_eV": {"valence": -4.11, "conduction": 0.48}, "those_edges_as_the_layer_of_defects_shifts_them_eV": {"valence": -4.11, "conduction": 0.47}, "peaks_that_it_adds_in_that_gap": [{"eV": -1.33, "state": "filled", "states_on_the_near_atoms": 1.7, "mostly_on": ["Hf261", "Hf269", "Hf295"]}], "bader_electrons_gained_by_the_electrode": -0.01, "bader_charges": {"Hf269": 2.21, "Hf261": 2.14, "Hf295": 2.32}, "their_changes_from_the_clean_stack": {"Hf269": -0.5, "Hf261": -0.58, "Hf295": -0.19}, "spin_on_the_near_atoms_muB": 0.0, "shift_of_the_oxide's_bands_eV_by_distance_from_that_interface": {"4 Å": 0.0, "8 Å": 0.0, "10 Å": 0.0, "13 Å": 0.0, "15 Å": 0.0}}}, "run_times": ["search of the defect's forms with the learned potential PET-MAD, 5 runs (309 to 311 atoms): 194 to 1,185 s each on 16 vCPUs (AMD EPYC, Intel Xeon).", "relaxation with r²SCAN (310 atoms): 14 s on one H200.", "single point with r²SCAN, 11 runs (309 to 311 atoms): 513 to 3,134 s each on 32 vCPUs (AMD EPYC, AMD EPYC 9755, Intel Xeon).", "relaxation with r²SCAN, 25 runs (309 to 311 atoms): 378 to 4,011 s each on 32 vCPUs (AMD EPYC, AMD EPYC 9755, Intel Xeon).", "relaxations with a learned potential, and not DFT, 5 runs (309 to 311 atoms): 13 to 17 s each on one shared H100.", "single point with r²SCAN (309 atoms): 27 s on one H100.", "single point with HSE06, 6 runs (309 to 311 atoms): 286 to 397 s each on one H200.", "relaxation with HSE06 (310 atoms): 84 s on one H200.", "relaxation with HSE06, 3 runs (309 atoms): 88 to 260 s each on one H100.", "single point with HSE06 (309 atoms): 329 s on one H100.", "single point with LAK, 5 runs (309 to 311 atoms): 2,741 to 7,977 s each on 32 vCPUs (AMD EPYC, Intel Xeon).", "single point with LAK (309 atoms): 100 s on one H100.", "survey of an interstitial's places with the learned potential PET-MAD, 2 runs (311 atoms): 226 to 374 s each on 16 vCPUs (AMD EPYC, Intel Xeon).", "single point with PBEsol, 5 runs (309 to 311 atoms): 1,035 to 1,764 s each on 32 vCPUs (AMD EPYC, Intel Xeon)."]}